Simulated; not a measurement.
{"material": "amorphous SiO₂/largely crystalline HfO₂ with an oxide layer of Ga, at 3.6×10¹⁴ cations/cm²", "family": "thinner and thicker dipole layers between amorphous silica and largely crystalline hafnia", "design": {"dopant": "Ga", "codopant": null, "share": 50, "cations": 4}, "added_cations_1e14_per_cm2": {"Ga": 3.63}, "method": "Learned potentials made this structure. NEP89 quenched the two films, and PET-MAD relaxed them, and then, with every mass set to 25 u, melted the middle of the stack at 5000 K, held it at 3200 K for 4.5 ps, cooled it to 1400 K in 9 ps and then to 100 K, and relaxed it. r²SCAN at 500 eV (PAW, Γ point, dipole correction) then relaxed it for up to 12 steps, towards 0.12 eV/Å. Atoms tagged 0 stayed where the potentials put them, and those tagged 2 moved as one body. The undoped stacks' and crystalline oxides' values were calculated beforehand in the DFT code, with the same PAW files. A threshold shift is the vacuum step of a blank, which is the same stack with a layer of HfO₂, less this stack's. The blank's layer has as many cations as this one. What HSE06 adds to the blank is taken from a blank with eight. No cell was tested for whether bonds still join the silica to the hafnia.", "check_against_measurements": "At this dose the method failed its check. With La, Al and Y, mean shifts from the blank were 0.165 V off, where predicting no shift gives 0.166, though the three came out in the measured order. From the stack with no layer, which wasn't the check's zero, they were 0.05 V off. The measured values were interpolated or scaled from other doses, and the other elements and quantities are unchecked at this one. No measured shift was compared for Ga.", "limits": "There is no silicon channel, gate metal or fixed charge, and the layer was put at the interface by hand. The potentials have no explicit long-range electrostatics. PET-MAD's energies favour large dipoles more than r²SCAN's do, so it probably exaggerates differences between layers. The slab's free faces can set its gap. The melt's height is fixed by an assumed volume for each oxide, which the added thickness mostly repeats.", "note": "This is one small glass. Its step scatters from glass to glass by 0.6 to 1.2 V, depending on the layer, so only the mean of many is a prediction. A state's shares are as the DFT code divides it among the atoms, and another division would give other shares.", "zero_of_the_shifts": "The blank only adds HfO₂ to HfO₂, which should shift nothing, yet its vacuum step lies 0.21 ± 0.05 V from that of the stack with no layer, for an unknown cause. So the zero of these shifts is unsure by about that much, and those from the blank were mostly more negative than the measured ones.", "threshold_shift_of_all_cells_V": {"mean": 0.1, "standard_error": 0.074, "cells": 126, "mean_from_the_stack_with_no_layer": 0.311}, "r2SCAN": {"vacuum_step_hafnia_less_silica_eV": -2.184, "slab_gap_eV": 4.055, "highest_filled_state_shares": {"O": 0.92, "Si": 0.01, "Hf": 0.05, "Ga": 0.03}, "lowest_empty_state_shares": {"O": 0.41, "Si": 0.0, "Hf": 0.56, "Ga": 0.02}, "threshold_shift_V": 0.309, "largest_force_left_eV_per_angstrom": 0.116, "dopants": {"Ga": {"effective_coordination_number": 3.72, "oxygen_bond_angstrom": 1.862, "share_of_its_oxygens_on_Si": 0.54, "share_of_its_oxygens_on_Hf": 0.38}}, "Si_O_Si_bridges": 42, "oxygens_on_one_Si": 12, "O_O_bonds": 0}, "structure_from_the_learned_potentials": {"cell_angstrom": [10.5, 10.5, 28.0], "elements": "O Si Si Si O O O Si O O O Si Si O Si O Si Si Si O Si O O Si O O O Si Si O O O O O Si O O Si O O Si O O O O Si O O Si O O O O Si O Si O O O Si Si O O Si O O O O O O O O Hf O O Hf O O O O Hf O O Hf Hf O Hf O O O Hf O Hf O O O O O Hf O Hf O O O Hf O O Hf O O Hf Hf O O Hf O O O O Hf Hf O O O O Hf O Hf O O Hf O O O Hf O O O Hf O Hf O O Hf Ga Ga O O O Ga O O Ga O", "tags": "1110001111100100011011100101100111000101100000110010101100000111001000012121221112122112221111122121211122121111212222112211112222121122222211211111111111", "positions_angstrom": [[4.893, 3.228, 12.904], [4.282, 4.269, 11.624], [6.488, 7.275, 9.364], [1.159, 3.825, 6.171], [6.919, 7.622, 6.187], [6.469, 1.469, 6.408], [10.278, 3.99, 10.063], [10.281, 2.602, 10.905], [9.985, 0.25, 12.792], [7.693, 0.528, 11.409], [3.924, 9.771, 11.56], [8.874, 3.632, 6.496], [10.361, 4.846, 8.672], [4.365, 0.797, 13.7], [3.841, 4.795, 5.975], [1.033, 4.197, 7.758], [7.846, 0.888, 7.085], [7.075, 1.244, 10.072], [4.695, 9.764, 10.126], [4.77, 3.497, 5.576], [6.976, 6.618, 15.237], [9.914, 1.286, 9.98], [2.013, 0.037, 13.286], [8.081, 8.376, 7.07], [1.217, 0.791, 8.408], [5.607, 5.193, 11.814], [1.856, 8.238, 7.588], [3.539, 10.035, 13.107], [0.392, 0.034, 9.538], [8.982, 2.022, 6.79], [10.392, 9.069, 9.04], [2.903, 4.881, 12.012], [5.513, 8.341, 10.147], [5.743, 7.358, 14.438], [2.26, 1.358, 7.305], [3.602, 4.779, 7.574], [3.718, 9.927, 8.798], [8.62, 1.123, 12.596], [2.317, 4.683, 5.382], [7.126, 2.862, 10.281], [4.086, 2.333, 14.125], [7.567, 8.204, 8.63], [1.594, 2.268, 6.156], [10.159, 4.002, 5.545], [4.715, 6.122, 5.653], [6.066, 3.047, 6.459], [3.214, 6.13, 14.5], [5.568, 0.628, 10.036], [0.318, 7.854, 8.064], [0.245, 6.421, 8.838], [1.223, 10.162, 10.868], [8.157, 9.908, 6.529], [4.939, 2.601, 15.458], [4.162, 3.597, 8.516], [9.159, 2.59, 12.075], [4.136, 7.404, 14.822], [7.372, 3.883, 5.934], [3.384, 2.216, 8.117], [7.768, 0.681, 8.671], [3.17, 9.232, 7.422], [5.41, 7.195, 6.663], [4.198, 3.747, 10.11], [7.356, 6.146, 10.103], [0.966, 0.54, 12.206], [5.585, 6.609, 8.178], [2.811, 0.039, 6.528], [2.625, 2.982, 14.138], [9.612, 7.793, 6.943], [8.996, 4.578, 7.819], [4.389, 8.449, 6.731], [5.712, 3.369, 8.031], [3.658, 8.728, 14.029], [4.184, 0.084, 22.189], [1.722, 8.902, 18.951], [5.657, 0.085, 20.804], [3.042, 0.17, 18.459], [2.892, 8.842, 22.561], [8.177, 7.083, 20.61], [9.538, 1.691, 18.581], [9.47, 8.898, 18.825], [0.584, 2.086, 17.264], [8.18, 3.584, 20.611], [6.976, 7.324, 16.747], [4.184, 3.585, 22.192], [6.768, 5.337, 21.096], [4.24, 8.812, 18.775], [0.639, 5.448, 17.013], [5.652, 7.086, 20.802], [0.085, 1.834, 22.612], [0.085, 8.836, 22.614], [5.732, 1.666, 17.01], [7.431, 5.273, 18.845], [8.22, 3.379, 18.442], [6.925, 1.758, 18.96], [9.733, 6.914, 17.312], [2.931, 0.086, 20.603], [5.332, 8.833, 22.617], [0.308, 5.329, 12.602], [9.436, 3.584, 22.192], [7.912, 4.682, 12.732], [1.518, 5.339, 21.09], [1.865, 1.879, 19.003], [0.285, 5.165, 15.106], [1.713, 5.447, 18.943], [1.522, 1.836, 21.089], [0.4, 7.088, 20.799], [4.202, 7.651, 16.454], [6.772, 1.835, 21.097], [4.307, 2.117, 18.354], [9.935, 4.032, 17.754], [5.578, 8.912, 17.305], [8.169, 7.134, 18.481], [5.656, 3.586, 20.805], [7.63, 2.51, 16.645], [1.521, 8.837, 21.087], [0.405, 0.086, 20.798], [0.083, 5.336, 22.614], [5.33, 5.336, 22.618], [6.497, 5.052, 15.226], [3.169, 3.778, 18.55], [9.434, 7.085, 22.192], [8.182, 0.079, 20.611], [6.931, 8.787, 18.918], [1.527, 0.156, 17.108], [4.222, 5.424, 18.314], [8.317, 0.059, 18.442], [2.929, 3.587, 20.608], [9.439, 0.082, 22.191], [8.143, 5.337, 22.565], [8.145, 1.837, 22.566], [0.375, 8.88, 17.406], [2.889, 5.341, 22.561], [6.89, 10.458, 16.921], [7.846, 1.176, 14.004], [6.77, 8.835, 21.095], [2.925, 7.094, 20.606], [0.404, 3.587, 20.799], [2.893, 1.838, 22.56], [4.181, 7.087, 22.19], [5.333, 1.835, 22.618], [3.117, 7.093, 18.406], [4.406, 0.044, 16.903], [8.143, 8.834, 22.568], [1.873, 4.822, 13.727], [9.393, 5.519, 13.664], [6.269, 4.514, 13.533], [1.922, 3.675, 16.975], [10.318, 2.152, 15.502], [9.432, 10.296, 16.665], [7.273, 4.559, 10.931], [1.677, 7.277, 16.952], [1.134, 2.122, 11.71], [8.74, 1.291, 15.567], [8.419, 6.781, 14.555]]}, "structure_after_r2SCAN": {"cell_angstrom": [10.5, 10.5, 28.0], "elements": "O Si Si Si O O O Si O O O Si Si O Si O Si Si Si O Si O O Si O O O Si Si O O O O O Si O O Si O O Si O O O O Si O O Si O O O O Si O Si O O O Si Si O O Si O O O O O O O O Hf O O Hf O O O O Hf O O Hf Hf O Hf O O O Hf O Hf O O O O O Hf O Hf O O O Hf O O Hf O O Hf Hf O O Hf O O O O Hf Hf O O O O Hf O Hf O O Hf O O O Hf O O O Hf O Hf O O Hf Ga Ga O O O Ga O O Ga O", "tags": "1110001111100100011011100101100111000101100000110010101100000111001000012121221112122112221111122121211122121111212222112211112222121122222211211111111111", "positions_angstrom": [[4.771, 3.321, 12.879], [4.194, 4.352, 11.592], [6.476, 7.29, 9.364], [1.159, 3.825, 6.171], [6.919, 7.622, 6.187], [6.469, 1.469, 6.408], [10.267, 4.007, 10.062], [10.229, 2.615, 10.878], [9.905, 0.301, 12.817], [7.663, 0.537, 11.375], [3.897, 9.826, 11.553], [8.874, 3.632, 6.496], [10.361, 4.846, 8.672], [4.262, 0.898, 13.675], [3.841, 4.795, 5.975], [1.033, 4.197, 7.758], [7.846, 0.888, 7.085], [7.043, 1.262, 10.045], [4.684, 9.782, 10.12], [4.77, 3.497, 5.576], [6.83, 6.728, 15.171], [9.891, 1.301, 9.954], [1.935, 0.091, 13.281], [8.081, 8.376, 7.07], [1.217, 0.791, 8.408], [5.519, 5.271, 11.793], [1.856, 8.238, 7.588], [3.464, 10.119, 13.076], [0.37, 0.042, 9.524], [8.982, 2.022, 6.79], [10.392, 9.069, 9.04], [2.807, 4.974, 11.952], [5.509, 8.366, 10.148], [5.586, 7.416, 14.36], [2.26, 1.358, 7.305], [3.602, 4.779, 7.574], [3.718, 9.927, 8.798], [8.542, 1.166, 12.569], [2.317, 4.683, 5.382], [7.078, 2.878, 10.274], [3.945, 2.435, 14.073], [7.567, 8.204, 8.63], [1.594, 2.268, 6.156], [10.159, 4.002, 5.545], [4.715, 6.122, 5.653], [6.066, 3.047, 6.459], [3.048, 6.22, 14.447], [5.54, 0.651, 10.013], [0.318, 7.854, 8.064], [0.245, 6.421, 8.838], [1.158, 10.185, 10.887], [8.157, 9.908, 6.529], [4.776, 2.746, 15.412], [4.162, 3.597, 8.516], [9.097, 2.62, 12.038], [3.99, 7.478, 14.769], [7.372, 3.883, 5.934], [3.384, 2.216, 8.117], [7.768, 0.681, 8.671], [3.17, 9.232, 7.422], [5.41, 7.195, 6.663], [4.153, 3.753, 10.11], [7.325, 6.154, 10.119], [0.881, 0.578, 12.206], [5.585, 6.609, 8.178], [2.811, 0.039, 6.528], [2.48, 3.07, 14.071], [9.612, 7.793, 6.943], [8.996, 4.578, 7.819], [4.389, 8.449, 6.731], [5.712, 3.369, 8.031], [3.548, 8.825, 14.016], [3.975, 0.249, 22.116], [1.516, 9.057, 18.88], [5.447, 0.25, 20.731], [2.831, 0.33, 18.388], [2.682, 9.006, 22.488], [7.967, 7.248, 20.537], [9.33, 1.849, 18.52], [9.273, 9.053, 18.761], [0.383, 2.27, 17.206], [7.97, 3.749, 20.538], [6.82, 7.488, 16.656], [3.975, 3.749, 22.119], [6.559, 5.502, 21.023], [4.041, 8.963, 18.705], [0.454, 5.604, 16.93], [5.442, 7.25, 20.729], [-0.124, 1.999, 22.539], [-0.125, 9.0, 22.542], [5.536, 1.806, 16.966], [7.241, 5.434, 18.776], [8.028, 3.54, 18.363], [6.719, 1.922, 18.887], [9.544, 7.045, 17.276], [2.722, 0.25, 20.53], [5.123, 8.998, 22.544], [0.169, 5.419, 12.517], [9.227, 3.749, 22.119], [7.808, 4.683, 12.743], [1.308, 5.504, 21.017], [1.659, 2.051, 18.932], [0.145, 5.296, 15.025], [1.511, 5.602, 18.868], [1.312, 2.001, 21.016], [0.191, 7.253, 20.726], [4.046, 7.744, 16.398], [6.562, 1.999, 21.024], [4.102, 2.276, 18.295], [9.742, 4.179, 17.666], [5.377, 9.058, 17.234], [7.969, 7.292, 18.406], [5.447, 3.75, 20.732], [7.448, 2.648, 16.577], [1.311, 9.002, 21.014], [0.196, 0.251, 20.725], [-0.126, 5.501, 22.542], [5.12, 5.501, 22.545], [6.364, 5.158, 15.212], [2.975, 3.94, 18.484], [9.225, 7.25, 22.119], [7.973, 0.243, 20.538], [6.725, 8.943, 18.845], [1.314, 0.319, 17.062], [4.028, 5.587, 18.281], [8.117, 0.211, 18.374], [2.72, 3.752, 20.535], [9.23, 0.247, 22.118], [7.933, 5.502, 22.492], [7.936, 2.002, 22.494], [0.175, 9.029, 17.337], [2.68, 5.506, 22.488], [6.685, 10.602, 16.856], [7.702, 1.254, 13.939], [6.56, 9.0, 21.022], [2.715, 7.259, 20.533], [0.194, 3.752, 20.726], [2.683, 2.003, 22.487], [3.972, 7.252, 22.117], [5.124, 1.999, 22.545], [2.92, 7.248, 18.343], [4.202, 0.194, 16.854], [7.933, 8.999, 22.495], [1.734, 4.911, 13.63], [9.266, 5.609, 13.598], [6.149, 4.599, 13.518], [1.739, 3.838, 16.902], [10.132, 2.279, 15.442], [9.217, 10.426, 16.605], [7.203, 4.569, 10.928], [1.49, 7.435, 16.879], [1.068, 2.154, 11.71], [8.554, 1.418, 15.509], [8.265, 6.873, 14.467]]}, "run_times": ["melt and quench of 2 cells with the learned potential PET-MAD, 64 runs (154 atoms): 1,950 to 4,652 s each on 4 vCPUs (AMD EPYC, Intel Xeon).", "r²SCAN relaxation, 128 runs (154 atoms): 86 to 663 s each on 16 vCPUs (AMD EPYC, Intel Xeon).", "HSE06 single point, 4 runs (154 atoms): 330 to 685 s each on 16 vCPUs (AMD EPYC, Intel Xeon)."]}